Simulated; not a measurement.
{"formula": "TlHgRu2O8", "space_group": "C2/m", "property": "band gap", "method": {"name": "HSE06, without phonons or spin–orbit coupling", "program": "dft", "known_error": "In our one test on a magnet of a 4d or 5d metal HSE06's gap was about 2 eV wider than the measured one, and in 44 magnetic insulators of 3d metals it missed by 0.7 eV on average."}, "notes": ["Whether the gap is direct is judged in the zone of the magnetic cell, which is twice as large as the crystal's primitive cell and folds its bands.", "Spin–orbit coupling, which is left out, may narrow or close this gap.", "In our tests on 202 insulators with thallium, it took 0.15 eV off the gap in the median, and up to 1.0.", "An atomic sphere holds only a third to three quarters of a 4d or 5d ion's spin.", "The remaining notes are on the crystal's structure and ground state.", "The magnetic orders were compared without spin–orbit coupling, which is strong on Ru, and can change which is lowest.", "r²SCAN can choose the wrong magnetic order, or give one to a crystal that really has none."], "caution": "Some of these results are doubtful; see the notes after them.", "values": {"band_gap_eV": 0.37, "gap_type": "indirect", "least_direct_gap_eV": 0.54, "band_gap_with_spin_orbit_eV": null, "sizes_of_the_largest_moments_within_atomic_spheres_μB": {"Ru": 0.55, "O": 0.21}}, "structure": {"cell": {"a": 9.924, "b": 6.149, "c": 7.618, "beta": 124.83}, "sites": [["Tl", "2a", 0, 0, 0], ["Hg", "2d", 0, 0.5, 0.5], ["Ru", "4i", 0.2478, 0, 0.6981], ["O", "4i", 0.1221, 0, 0.4201], ["O", "4i", 0.4479, 0, 0.7626], ["O", "8j", 0.2058, 0.2424, 0.7744]], "relaxed_in": "r²SCAN", "starting_structure": "a calculated one from the Alexandria database"}, "ground_state": {"method": "r²SCAN", "program": "dft", "energy_above_hull_meV_per_atom": 133, "band_gap_eV": 0.12, "band_gap_with_spin_orbit_eV": 0.12, "magnetic_order": "antiferromagnetic"}, "notes_on_the_results": {"notes": ["HSE06 can hold up moments and open a false gap in a compound of a 4d or 5d metal that is really a metal, as many ruthenates and molybdates are.", "HSE06 with spin–orbit coupling isn't set up here for magnets. The change that the coupling makes in r²SCAN would leave a gap of 0.37 eV, but what it does to this partly filled shell there needn't hold in HSE06.", "The remaining notes are on the crystal's structure and ground state.", "The crystal's relaxation moved far from the starting structure."]}, "run_times": {"this_property": ["HSE06 single point with band energies, 3 runs (24 atoms, 24 k-points, spin-polarised): from 75 s to 1.8 min (both of those: bands at 8 k-points) on 16 vCPUs (Intel Xeon), summing to 4.6 min.", "PBEsol+U single point, 4 runs (24 atoms, 8 k-points, spin-polarised): 17 to 37 s each on 4 vCPUs (Intel Xeon), summing to 2.0 min.", "PBEsol+U search for the lowest filling of the orbitals (24 atoms, 8 k-points, spin-polarised, light settings): 2.1 min on 4 vCPUs (Intel Xeon).", "Together these used 91 vCPU-minutes."]}}